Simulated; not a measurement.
{"formula": "Zn3InAlO6", "space_group": "R3m", "property": "Seebeck coefficient against doping and temperature", "of": {"carriers": "electrons"}, "method": {"name": "Boltzmann equation at a constant relaxation time, on r²SCAN's bands with spin–orbit coupling", "program": "The DFT code and BoltzTraP2 26.3.1", "known_error": "In our only tests with gaps over 1 eV in r²SCAN, on three oxides and TiCoSb, whose gaps reach 2.2 eV, it fell short of all 14 measured coefficients, typically by a third. Our checks add no k-points between the lines that a note describes, so a value can occasionally be off by several times what they show, above all where many bands cross near an edge, as in a supercell."}, "notes": ["Each mass is that of one parabolic band with as many electrons and the same conductivity or Seebeck coefficient.", "The values without an axis are for grains of all orientations side by side.", "While one sign of carrier conducts, the coefficient depends on how the relaxation time changes with energy, and not on its length. The second set of values has scattering in proportion to the density of states, which in doped crystals missed measurements by more, nearly always falling short, and sometimes had the wrong sign.", "The highest power factor is sought among the dopings of 10¹⁷ to 10²¹ per cm³ that give the coefficient the carriers' own sign, and leave the Fermi level within 0.5 eV of the gap.", "Doping only moves the Fermi level in the static crystal's bands, which is crude at 10²¹ per cm³. Phonon drag and polarons are left out, and whether the crystal can be so doped or so heated isn't calculated.", "The remaining notes are on the crystal's structure and ground state.", "The gap of an oxide of Zn, Cd, In or tetravalent Sn in r²SCAN is often half the real one."], "caution": "Some of these results are doubtful; see the notes after them.", "values": {"net_doping_per_cm3": [1e+18, 1e+19, 1e+20, 1e+21], "seebeck_coefficient_microvolt_per_K": {"300 K": [-329, -149, -41, null], "600 K": [-420, -229, -78, null], "900 K": [-474, -279, -110, null]}, "seebeck_coefficient_with_scattering_by_density_of_states_microvolt_per_K": {"300 K": [-283, -109, -16, null], "600 K": [-368, -179, -39, null], "900 K": [-419, -225, -66, null]}, "seebeck_coefficient_by_axis_microvolt_per_K": {"a": {"300 K": [-330, -150, -44, null], "600 K": [-424, -232, -86, null], "900 K": [-481, -287, -121, null]}, "c": {"300 K": [-327, -146, -31, null], "600 K": [-412, -219, -54, null], "900 K": [-455, -259, -74, null]}}, "conductivity_over_relaxation_time_1e18_per_ohm_m_s": {"300 K": [0.098, 0.96, 8.1, null], "600 K": [0.092, 0.91, 7.8, null], "900 K": [0.086, 0.85, 7.4, null]}, "conductivity_over_relaxation_time_by_axis_1e18_per_ohm_m_s": {"a": {"300 K": [0.1, 1.0, 9.1, null], "600 K": [0.099, 0.98, 8.9, null], "900 K": [0.095, 0.94, 8.7, null]}, "c": {"300 K": [0.086, 0.83, 6.3, null], "600 K": [0.078, 0.76, 5.6, null], "900 K": [0.069, 0.67, 4.9, null]}}, "undoped_seebeck_coefficient_microvolt_per_K": {"900 K": -855}, "undoped_seebeck_coefficient_with_scattering_by_density_of_states_microvolt_per_K": {"900 K": -1026}, "undoped_seebeck_coefficient_by_axis_microvolt_per_K": {"a": {"900 K": -789}, "c": {"900 K": -1063}}, "undoped_conductivity_over_relaxation_time_1e18_per_ohm_m_s": {"900 K": 7.4e-05}, "undoped_conductivity_over_relaxation_time_by_axis_1e18_per_ohm_m_s": {"a": {"900 K": 8.4e-05}, "c": {"900 K": 5.4e-05}}, "undoped_carriers_of_each_sign_per_cm3": {"900 K": 780000000000000.0}, "fermi_level_above_the_conduction_band_bottom_eV": {"300 K": [-0.03, 0.05, 0.25, null], "600 K": [-0.12, 0.01, 0.24, null], "900 K": [-0.24, -0.05, 0.22, null]}, "conductivity_mass_in_electron_masses": {"300 K": [0.29, 0.29, 0.35, null], "600 K": [0.31, 0.31, 0.36, null], "900 K": [0.33, 0.33, 0.38, null]}, "seebeck_mass_in_electron_masses": {"300 K": [0.28, 0.28, 0.29, null], "600 K": [0.28, 0.28, 0.29, null], "900 K": [0.29, 0.29, 0.29, null]}, "highest_power_factor_over_relaxation_time_1e10_W_per_m_K2_s": {"300 K": 2.1, "600 K": 5.7, "900 K": 9.6}, "doping_at_that_power_factor_per_cm3": {"300 K": 1e+19, "600 K": 3e+19, "900 K": 5e+19}, "seebeck_coefficient_at_that_power_factor_microvolt_per_K": {"300 K": -131, "600 K": -141, "900 K": -150}, "gap_of_these_bands_eV": 1.85}, "structure": {"cell": {"a": 3.249, "c": 41.285}, "sites": [["Zn", "3a", 0, 0, 0], ["Zn", "3a", 0, 0, 0.1222], ["Zn", "3a", 0, 0, 0.5184], ["In", "3a", 0, 0, 0.2592], ["Al", "3a", 0, 0, 0.3944], ["O", "3a", 0, 0, 0.0612], ["O", "3a", 0, 0, 0.1699], ["O", "3a", 0, 0, 0.349], ["O", "3a", 0, 0, 0.44], ["O", "3a", 0, 0, 0.5659], ["O", "3a", 0, 0, 0.9527]], "relaxed_in": "r²SCAN", "starting_structure": "a calculated one, made by putting other elements into a structure from the Materials Project or the Crystallography Open Database and relaxing it with the learned potential PET-OMat"}, "ground_state": {"method": "r²SCAN", "program": "dft", "energy_above_hull_meV_per_atom": 33, "magnetic_order": "none"}, "notes_on_the_results": {"notes": ["The bands have a gap of 1.85 eV, against a gap of 1.87 eV without spin–orbit coupling.", "The sums count the calculated bands' states within 1.2 eV of the band edges, with BoltzTraP2's limit on the Fermi function's argument (fd._FD_XMAX) set to 60. For the second set, our script finds the mean squared velocity at each energy in bins of 0.005 meV, on up to eight randomly shifted k-meshes.", "BoltzTraP2 interpolated the bands from 798 k-points that symmetry leaves distinct, and misses further points near the edges by about 1 meV. The crystal's lattice planes lie up to 13.8 Å apart, so each k-point near a band edge was put on a line of 16 across the zone, at right angles to those planes. As a check, the sums were repeated with lines of half as many, and with a Fourier series that is smoother from one line to the next, each time with other random shifts. That changes the given tables of Seebeck coefficients and conductivities by 1% or less, with a coefficient's size taken as at least 86 μV/K and at most 500.", "The undoped values hang on the gap, and the coefficient above all on the assumption that electrons and holes have the same relaxation time. At 900 K they hold only for a perfect crystal, since a real one's defects can outnumber so few carriers. At 300 and 600 K so few carriers cross the gap that they aren't given.", "A null Seebeck coefficient at one doping is where the Fermi level would lie over 0.5 eV beyond the gap, which wasn't calculated."]}, "run_times": {"this_property": ["r²SCAN+SOC single point with band energies, 3 runs (11 atoms, 100 k-points): from 9 s (bands at 18 k-points) to 13 s (bands at 38 k-points) on 16 vCPUs (AMD EPYC), summing to 33 s.", "r²SCAN+SOC single point with band energies, 3 runs (11 atoms, 100 k-points): from 4.5 min (bands at 243 k-points) to 5.1 min (bands at 242 k-points) on 4 vCPUs (Intel Xeon), summing to 14 min.", "BoltzTraP2, band interpolation and Boltzmann transport, 3 runs (11 atoms, 22 bands): from 19 s (406 irreducible k-points) to 43 s (798 irreducible k-points) on 4 vCPUs (AMD EPYC), summing to 97 s.", "Together these used 72 vCPU-minutes."]}}